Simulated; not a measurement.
{"formula": "LaNbGe", "space_group": "P4/nmm", "property": "Bader charges", "method": {"name": "r²SCAN, with Bader's analysis of the density", "program": "our DFT code", "known_error": "In our tests on over 100 crystals, our DFT code's and VASP's mean charges of an element differed by 0.01 e in the median, and by about 0.3 e at most, in perchlorates, where our DFT code's match a calculation with all the electrons."}, "notes": ["A Bader charge is not an oxidation state: in a salt it's usually smaller, and in an alloy it also counts how the atoms share the space.", "Our own script averages the atoms' charges, and gives any maximum of the density on a bond between two like atoms of a non-metal or metalloid to those atoms.", "Electrons between the atoms, as in an electride, count as an atom's unless the density has a maximum there.", "The remaining notes are on the crystal's structure and ground state.", "r²SCAN can give a metal moments that are too large, or that the real one lacks, and can choose the wrong order."], "caution": "The crystal's structure or ground state is in some doubt; see the notes after the results.", "structure": {"origin_choice": 2, "cell": {"a": 4.096, "c": 8.527}, "sites": [["La", "2c", 0.25, 0.25, 0.3509], ["Nb", "2a", 0.75, 0.25, 0], ["Ge", "2c", 0.25, 0.25, 0.7823]], "relaxed_in": "r²SCAN", "starting_structure": "a calculated one from the Alexandria database"}, "values": {"mean_charges_e": {"La": 1.14, "Nb": 0.49, "Ge": -1.62}, "mean_basin_volumes_Å3": {"La": 26.4, "Nb": 18.5, "Ge": 26.6}}, "ground_state": {"method": "r²SCAN", "program": "our DFT code", "energy_above_hull_meV_per_atom": 39, "magnetic_order": "ferromagnetic", "kind_of_order_is_decided_in_this_method": false}, "notes_on_the_results": {"notes": ["The remaining notes are on the crystal's structure and ground state.", "The magnetic order is undecided, since a rougher run with opposed spins, which are slight within the atomic spheres, ended near or below parallel spins and wasn't followed up."]}, "run_times": {"this_property": ["Our DFT code, r²SCAN single point with Bader charges (6 atoms, 576 k-points, spin-polarised): 41 s on 4 vCPUs (AMD EPYC)."]}}